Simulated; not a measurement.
{"formula": "RbCoPaS3", "space_group": "Cmcm", "property": "magnetic ground state among collinear orders", "method": {"name": "r²SCAN", "program": "dft", "known_error": "On compounds of Ce, Yb and the actinides in our tests, it told rightly whether a magnet has a net moment or is an antiferromagnet in 29 of 41, and gave moments to 30 of 43 that have no magnetic order. Its competing phases and elements may have used any of our builds. Put on one zero, their energies agreed within 0.13 meV per atom in nine of ten, but about one magnetic run in fifty ended in another state."}, "notes": ["The moments are spins alone, and a site's is that within a sphere whose radius is about 0.4 of its atom's shortest bond.", "A label such as S1 counts that element's sites, in the structure's order.", "The values with spin–orbit coupling rest on a further run, with no atom moved and the spins started along c. All the others leave it out.", "Few compounds of Pa have been made, so a missing competing phase is likelier than usual.", "A partly filled 5f shell has several states in r²SCAN, and a calculation can end in one that is up to 0.1 eV per atom above the lowest, with another gap and another ranking of the magnetic orders.", "The moments on protactinium are the spins alone, without the orbital moment, which opposes the spin and is usually as large or larger. The real moments on protactinium, and their order, may be quite different, or they may vanish.", "Without a U, r²SCAN can turn an insulating sulfide or selenide with moments into a metal, as r²SCAN did GaV₄S₈ in our tests, though most such metals had no gap in HSE06 either.", "r²SCAN can give a metal moments that are too large, or that the real one lacks, and can choose the wrong order.", "r²SCAN puts the magnetic metals Cr, Fe and Co too low in energy beside many of their compounds, so this crystal's energy above the hull may be too high."], "caution": "Some of these results are doubtful; see the notes after them.", "structure": {"cell": {"a": 3.835, "b": 15.104, "c": 10.115}, "sites": [["Rb", "4c", 0, 0.2602, 0.25], ["Co", "4c", 0, 0.5315, 0.25], ["Pa", "4a", 0, 0, 0], ["S", "4c", 0, 0.9399, 0.25], ["S", "8f", 0, 0.3801, 0.5671]], "relaxed_in": "r²SCAN", "starting_structure": "a calculated one from the Alexandria database"}, "values": {"magnetic_order": "ferrimagnetic", "kind_of_order_is_decided_in_this_method": false, "net_moment_μB_per_formula_unit": 1.0, "magnetisation_T": 0.08, "site_moments_μB": {"Co": 1.73, "Pa": -0.58, "S1": 0.04, "S2": 0.03}, "spin_polarisation_at_fermi_level_percent": -100, "whole_band_gap_of_the_insulating_spin_eV": 1.99, "with_spin_orbit": {"sizes_of_spin_moments_μB": {"Co": 1.71, "Pa": 0.52}, "net_spin_moment_μB_per_formula_unit": 1.03}, "without_it_on_the_same_k_points": {"sizes_of_spin_moments_μB": {"Co": 1.73, "Pa": 0.58}, "net_spin_moment_μB_per_formula_unit": 1.0}, "list_of_orders": [{"order": "parallel spins on Co with Pa opposed", "energy_meV_per_magnetic_atom": 0}, {"order": "spins opposed in all of the Co–Pa pairs at 3.21 Å, none of the Co–Co pairs at 3.84 Å, none at 5.15 Å and none of the Co–Pa pairs at 7.51 Å", "energy_meV_per_magnetic_atom": 0.3}, {"order": "spins opposed in all of the Co–Pa pairs at 3.21 Å, none of the Co–Co pairs at 3.84 Å, half at 5.15 Å and all of the Co–Pa pairs at 7.51 Å (0.6 μB on only half of the Pa)", "energy_meV_per_magnetic_atom": 17.9}]}, "ground_state": {"method": "r²SCAN", "program": "dft", "energy_above_hull_meV_per_atom": 11}, "notes_on_the_results": {"notes": ["By their coarse meshes of k-points, the list's energies can be several meV off.", "The polarisation is averaged over about 0.1 eV, and is negative since it favours the minority spin.", "The magnetic order is undecided, since the lowest states are too close to rank with confidence. One of them has opposed spins and no net moment, and the values are for another. Spins are opposed in all of the Co–Pa pairs at 3.21 Å and in none of the Co–Co pairs at 3.84 Å. The pairs that S bridges at over 140° are Pa–S–Pa at 5.06 Å (140°), all parallel.", "This is the lowest state found from 16 collinear starts. The list's distances and energies, per Co or Pa atom, are from rougher runs with fewer k-points, on the structure relaxed from parallel spins. With the full k-points, and relaxed only where that promised a gain, the best other state whose large spins aren't parallel lies 0.2 meV per Co or Pa atom higher. The list leaves out further states, from +18.6 up.", "It is a half-metal, with its gap in the majority spin. r²SCAN puts the filled 5f levels of protactinium too high and the empty ones too low, which can close a gap, and then makes its magnetic order and spin polarisation unreliable."]}}